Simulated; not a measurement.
{"formula": "Hf2VPd4As4", "space_group": "Pm", "property": "Bader charges", "method": {"name": "r²SCAN, with Bader's analysis of the density", "program": "our DFT code", "known_error": "In our tests on over 100 crystals, our DFT code's and VASP's mean charges of an element differed by 0.01 e in the median, and by about 0.3 e at most, in perchlorates, where our DFT code's match a calculation with all the electrons."}, "notes": ["Sites are numbered by element in the order of the structure's list, and are given only where an element's atoms differ by 0.05 e or more.", "A Bader charge is not an oxidation state: in a salt it's usually smaller, and in an alloy it also counts how the atoms share the space.", "Our own script averages the atoms' charges, and gives any maximum of the density on a bond between two like atoms of a non-metal or metalloid to those atoms.", "Electrons between the atoms, as in an electride, count as an atom's unless the density has a maximum there.", "The values leave out spin–orbit coupling.", "The remaining notes are on the crystal's structure and ground state.", "r²SCAN can give a metal moments that are too large, or that the real one lacks, and can choose the wrong order."], "caution": "The crystal's structure or ground state is in some doubt; see the notes after the results.", "structure": {"cell": {"a": 6.395, "b": 3.897, "c": 7.648, "beta": 90.8}, "sites": [["Hf", "1a", 0, 0, 0], ["Hf", "1b", 0.0866, 0.5, 0.3799], ["V", "1a", 0.5077, 0, 0.8657], ["Pd", "1a", 0.3975, 0, 0.2609], ["Pd", "1a", 0.9073, 0, 0.6303], ["Pd", "1b", 0.1829, 0.5, 0.7523], ["Pd", "1b", 0.6909, 0.5, 0.1224], ["As", "1a", 0.325, 0, 0.5767], ["As", "1a", 0.7975, 0, 0.3161], ["As", "1b", 0.2938, 0.5, 0.0622], ["As", "1b", 0.7543, 0.5, 0.8011]], "relaxed_in": "r²SCAN", "starting_structure": "a calculated one from the Open Quantum Materials Database"}, "values": {"mean_charges_e": {"Hf": 1.77, "V": 1.15, "Pd": -0.45, "As": -0.72}, "charges_of_unlike_sites_e": {"Pd1": -0.41, "Pd2": -0.41, "Pd3": -0.5, "Pd4": -0.5, "As1": -0.49, "As2": -0.79, "As3": -0.94, "As4": -0.66}, "mean_basin_volumes_Å3": {"Hf": 13.6, "V": 11.3, "Pd": 17.9, "As": 20.2}}, "ground_state": {"method": "r²SCAN", "program": "our DFT code", "energy_above_hull_meV_per_atom": 37, "magnetic_order": "ferromagnetic", "kind_of_order_is_decided_in_this_method": false}, "notes_on_the_results": {"notes": ["The remaining notes are on the crystal's structure and ground state.", "The magnetic order is undecided, since the lowest states are too close to rank with confidence."]}, "run_times": {"this_property": ["Our DFT code, r²SCAN single point with Bader charges (11 atoms, 448 k-points, spin-polarised): 2.1 min on 16 vCPUs (AMD EPYC)."]}}